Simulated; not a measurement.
{"formula": "ZrNbMn2", "space_group": "P4/mmm", "property": "relaxed structure and formation energy", "method": {"name": "r²SCAN", "program": "dft", "known_error": "On magnetic metals in our tests, it missed measured formation enthalpies by 0.08 eV per atom and volumes by 2% on average. Its competing phases and elements may have used any of our builds. Put on one zero, their energies agreed within 0.13 meV per atom in nine of ten, but about one magnetic run in fifty ended in another state."}, "notes": ["A learned potential took the relaxation's first steps, and DFT finished it. No distortion of lower symmetry was looked for, except any that an order of spins or orbitals brings, so the crystal may be unstable against one.", "The hull is built from a list of measured and predicted phases of these elements, in the same method. Most of those were relaxed by a learned potential and then loosely by DFT, which in a few left the potential's cell as it was.", "In our tests the cohesive energies of 22 transition metals missed by 0.4 eV per atom on average, and a compound carries its elements' errors in proportion.", "The states at the Fermi level are averaged over about 0.1 eV.", "The formation energy is relative to ω-Zr (lower in r²SCAN than its usual form), bcc Nb and antiferromagnetic δ-Mn (lower in r²SCAN than its usual form).", "r²SCAN can give a metal moments that are too large, or that the real one lacks, and can choose the wrong order.", "r²SCAN's large moments on Mn made several metals' volumes over 5% too large in our tests."], "caution": "Some of these results are doubtful; see the notes after them.", "structure": {"cell": {"a": 4.182, "c": 3.973}, "sites": [["Zr", "1a", 0, 0, 0], ["Nb", "1c", 0.5, 0.5, 0], ["Mn", "2e", 0, 0.5, 0.5]], "relaxed_in": "r²SCAN", "before_relaxation": {"source": "a calculated one from the Alexandria database", "space_group": "P4/mmm", "cell": {"a": 4.422, "c": 3.129}, "sites": [["Zr", "1a", 0, 0, 0], ["Nb", "1c", 0.5, 0.5, 0], ["Mn", "2e", 0, 0.5, 0.5]]}}, "values": {"formation_energy_eV_per_atom": 0.003, "energy_above_hull_meV_per_atom": 131, "cohesive_energy_eV_per_atom": 4.64, "band_gap_eV": 0.0, "states_at_fermi_level_per_eV_per_atom": 0.49, "unenhanced_sommerfeld_coefficient_mJ_per_K2_per_mol_of_atoms": 1.16, "density_g_per_cm3": 7.03, "volume_Å3_per_atom": 17.37, "magnetic_order": "antiferromagnetic", "kind_of_order_is_decided_in_this_method": true, "net_moment_μB_per_formula_unit": 0.0, "dimensions_of_bonding": 3, "is_polar": false, "nearest_neighbours_Å": {"Nb–Mn": 2.88, "Zr–Mn": 2.88}, "neighbours": {"Zr": "8 Mn at 2.88 Å and 4 Nb at 2.96 Å [cuboctahedron]", "Nb": "8 Mn at 2.88 Å and 4 Zr at 2.96 Å [cuboctahedron]", "Mn": "4 Zr at 2.88 Å, 4 Nb at 2.88 Å and 4 Mn at 2.96 Å [cuboctahedron]"}, "shortest_distances_of_other_pairs_Å": {"Zr–Zr": 3.97, "Nb–Nb": 3.97}, "lowest_mixture_of_other_formulas": [{"formula": "ZrMn2", "space_group": "P6_3/mmc", "share_of_atoms": 0.75, "formation_energy_eV_per_atom": -0.171, "structure_is_from": "the Materials Project"}, {"formula": "Nb", "share_of_atoms": 0.25}], "energy_above_that_mixture_meV_per_atom": 131}, "notes_on_the_results": {"notes": ["The crystal's relaxation moved far from the starting structure.", "Another structure of this formula, one built by analogy with a form of ZrNbTc₂, in space group I4/mmm, lies 4 meV per atom below the crystal, which counts as a tie, and has nearly the same volume."]}, "run_times": {"relaxation_and_ground_state": ["The learned potential PET-OMat, first guess at the structure, which DFT may not use (4 atoms): 7 s on 4 vCPUs (AMD EPYC).", "r²SCAN single point, 8 runs (4 atoms, spin-polarised): from 19 s (648 k-points, light settings) to 2.4 min (700 k-points, light settings) on 4 vCPUs (Intel Xeon), summing to 7.4 min.", "r²SCAN single point (8 atoms, 8×8×8 k-mesh, spin-polarised, light settings): 46 s on 16 vCPUs (Intel Xeon).", "r²SCAN relaxation, 5 runs (4 atoms): from 12 s (588 k-points, 5 steps) to 27 s (588 k-points, spin-polarised, 6 steps) on 4 vCPUs (Intel Xeon), summing to 1.8 min.", "r²SCAN relaxation, 5 runs (spin-polarised): from 7 s (8 atoms, 294 k-points, 6 steps) to 25 s (8 atoms, 576 k-points, 6 steps) on 16 vCPUs, summing to 73 s.", "r²SCAN single point, 27 runs: from 8 s (4 atoms, 700 k-points, light settings) to 47 s (8 atoms, 448 k-points, spin-polarised, light settings) on 4 vCPUs (Intel Xeon), summing to 8.4 min.", "r²SCAN single point, 2 runs (8 atoms, spin-polarised): 7 s (7×7×7 k-mesh, light settings) and 27 s (1,694 k-points) on 16 vCPUs.", "r²SCAN relaxation (8 atoms, 294 k-points, spin-polarised, 13 steps): 96 s on 16 vCPUs (Intel Xeon).", "r²SCAN single point with band energies (8 atoms, 1,694 k-points, bands at 160 k-points, spin-polarised): 36 s on 16 vCPUs (Intel Xeon).", "Together these used 2.4 vCPU-hours."]}}